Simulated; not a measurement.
{"formula": "Y2Ni2Al", "space_group": "Cmmm", "property": "electric field gradients and quadrupole couplings", "method": {"name": "r²SCAN", "program": "our DFT code", "known_error": "In our tests on 74 crystals, 83 quadrupole couplings of various elements lay typically 10% from the measured ones, and within 25% four times in five, though small ones can be far off."}, "notes": ["The gradients are for atoms at rest. Vzz is the tensor's principal value of largest size. A coupling is the size of eQVzz/h, for the isotope's tabulated quadrupole moment Q (Stone, IAEA, INDC(NDS)-0833, 2021).", "The gradient at Ni is less sure than the known error says. In our repeats of gradients over 0.3 × 10²¹ V/m² that passed our other checks, our DFT code's and VASP's sizes differed by over a quarter at 17 of 48 sites of Ni and 12 of 44 of Ir, against 4% of all others."], "caution": "Some of these results are doubtful; see the notes after them.", "structure": {"cell": {"a": 3.841, "b": 13.57, "c": 3.69}, "sites": [["Y", "4i", 0, 0.1321, 0], ["Ni", "4j", 0, 0.3041, 0.5], ["Al", "2c", 0.5, 0, 0.5]], "relaxed_in": "r²SCAN", "starting_structure": "a calculated one from the Alexandria database"}, "values": {"sites": {"Y": {"Vzz_1e21_V_per_m2": -2.39, "asymmetry": 0.52}, "Ni": {"Vzz_1e21_V_per_m2": 4.99, "asymmetry": 0.92, "isotope": "61Ni", "quadrupole_coupling_size_MHz": 19.5, "highest_NQR_line_MHz": 11.1}, "Al": {"Vzz_1e21_V_per_m2": -2.62, "asymmetry": 0.18, "Vzz_axis": "along b (towards a neighbouring Ni)", "isotope": "27Al", "quadrupole_coupling_size_MHz": 9.27, "highest_NQR_line_MHz": 2.76}}}, "ground_state": {"method": "r²SCAN", "program": "our DFT code", "energy_above_hull_meV_per_atom": 49, "magnetic_order": "none"}, "notes_on_the_results": {"notes": ["By Löwdin's projections, Al's p orbital along the axis of Vzz holds 0.91 electrons, and the two across it 0.78 each on average. These counts move charge from anions to cations, so they compare only between sites with like neighbours, and to about 0.03 electron. In our tests an imbalance of under 0.2 electron followed the gradient poorly.", "At Y and Ni, a coarser mesh of k-points may change the gradient by up to a quarter, or by 0.04 × 10²¹ V/m² where it is small.", "Where the asymmetry is near 1, Vzz's sign and axis say little.", "The remaining notes are on the crystal's structure and ground state.", "The crystal lies 49 meV per atom above another structure of this formula, one from the Materials Project in space group Immm."]}, "run_times": {"this_property": ["Our DFT code, r²SCAN single point with electric field gradients (5 atoms, 4,116 k-points): 25 s on 16 vCPUs (Intel Xeon).", "Our DFT code, r²SCAN single point with electric field gradients (5 atoms, 1,944 k-points): 52 s on 4 vCPUs (Intel Xeon).", "Our DFT code, r²SCAN single point (5 atoms, 896 k-points): 31 s on 4 vCPUs (Intel Xeon).", "Together these used 12 vCPU-minutes."]}}